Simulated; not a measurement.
{"formula": "NiO", "space_group": "Fm-3m", "property": "the elastic constants, and the bulk, shear and Young's moduli", "method": {"name": "small strains, starting from the crystal as relaxed in RPBE", "program": "our DFT code", "run_in": "RPBE", "as_run": ["Our DFT code strained the relaxed crystal, in RPBE."], "in_general": "The cell is strained slightly along each independent direction, its atoms are relaxed, and the elastic constants are read from the stresses, in the ground state's own method and magnetic order. The moduli are Hill's means for a dense polycrystal at 0 K. They say how a perfect crystal gives at first, and nothing of when it yields or breaks. Our DFT code, VASP or ABINIT gives the forces and stresses, and our own scripts fit the constants to them. Outside our DFT code they also relax the atoms, and they correct VASP's stress for its cutoff."}, "notes": ["Our DFT code strained the relaxed crystal, in RPBE."], "values": {"bulk_modulus_in_GPa": 173, "shear_modulus_in_GPa": 71, "Young's_modulus_in_GPa": 188}, "structure": {"cell": {"a": 4.241}, "sites": [["Ni", "4a", 0, 0, 0], ["O", "4b", 0.5, 0.5, 0.5]], "relaxed_in": "RPBE", "starting_structure": "a measured one from the Crystallography Open Database"}, "notes_on_the_results": {"notes": ["Elastic constants in GPa (atoms relaxed under strains of about 1%, averaged over magnetic domains): C₁₁ = 300, C₁₂ = 110, C₄₄ = 58.7.", "A polycrystal, by Hill's mean: bulk modulus 173 GPa, shear modulus 71.2 GPa, Young's modulus 188 GPa, Poisson's ratio 0.32."]}, "run_times": {"this_calculation": ["Our DFT code, RPBE relaxation in a fixed cell for the elastic constants, 5 runs (4 atoms, 500 k-points, spin-polarised, 1 step): 6 to 12 s each on 4 vCPUs (Intel Xeon), summing to 54 s."]}}